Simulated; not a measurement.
{"formula": "CaMg6Si2", "space_group": "P4/mmm", "property": "optical response and colour of a metal", "method": {"name": "r²SCAN", "program": "dft", "known_error": "In our tests on 21 metals, its reflectance near 633 nm missed the measured one by 4 percentage points in the median, but by 19 to 28 in copper, TiN and AuAl₂, and in an earlier test by 38 in VN."}, "notes": ["The spectrum is that of independent particles, without local fields or spin–orbit coupling. The free electrons' damping isn't calculated, but taken as 0.1 eV. The transitions between bands are smeared by 0.1 eV, and their lifetimes, which would smooth peaks and dips, are left out.", "A reflectance is a flat surface's at normal incidence, and the colour is that of its mirror reflection in daylight. They and ε are means over polarisations. The film is free-standing and has that mean ε, and the sunlight is AM1.5G. The sphere is far smaller than the wavelength, and a value for a range is a mean over photon energy.", "The lowest plasmon is taken as the first energy at which ε₁ rises through zero with an ε₂ under 2, or under 5 if that zero is sharp. The strongest peak of energy loss can lie far higher. Over 8 eV ε₁ often grazes zero, so the plasmon can be many eV wide, and another zero could have counted. Its energy hasn't been tested against measurement."], "values": {"unscreened_plasma_energy_of_free_electrons_eV": 4.85, "least_unscreened_plasma_energy_over_polarisations_eV": 4.78, "polarisation_of_plasmon_and_onset": "none, as they are those of the mean ε", "lowest_plasmon_eV": 12.53, "interband_onset_eV": null, "reflectance_percent": {"450 nm": 68, "550 nm": 69, "633 nm": 66, "650 nm": 65}, "permittivity_at_633_nm": {"ε1": -8.9, "ε2": 32}, "interband_ε2": {"0.5 eV": 47, "0.75 eV": 31, "1 eV": 30, "1.25 eV": 30, "1.5 eV": 26, "2 eV": 30, "3 eV": 9.7, "5 eV": 3.2}, "plasmonic_quality_−ε1/ε2_at_633_nm": 0.27, "colour_CIELAB": {"L*": 86, "a*": -2, "b*": 0, "C*": 2}, "sunlight_absorbed_by_an_opaque_piece_percent": 35, "daylight_through_a_10_nm_film_percent": 16, "width_of_hyperbolic_range_eV": 0.0, "absorption_of_a_small_sphere_in_water_um2_per_um3": {"400 to 700 nm": 12, "700 to 1350 nm": 4.8}, "mean_interband_ε2_from_800_to_2500_nm": 31}, "structure": {"cell": {"a": 4.368, "c": 10.324}, "sites": [["Ca", "1a", 0, 0, 0], ["Mg", "1b", 0, 0, 0.5], ["Mg", "1d", 0.5, 0.5, 0.5], ["Mg", "4i", 0, 0.5, 0.2727], ["Si", "2h", 0.5, 0.5, 0.1159]], "relaxed_in": "r²SCAN", "starting_structure": "a calculated one from the Alexandria database"}, "ground_state": {"method": "r²SCAN", "program": "dft", "energy_above_hull_meV_per_atom": 66, "magnetic_order": "none"}, "notes_on_the_results": {"notes": ["The free electrons' plasma energy is 4.85 eV (4.8 across c and 5.0 along c). The mean ε₁ first rises through zero at 1.53 eV, but with an ε₂ of 27 that is too damped to count as a plasmon. The lowest zero that is sharp, or has little loss, is the plasmon at 12.53 eV.", "Up to 8 eV, the mean ε₂ of the transitions between bands has a local peak of 34 at 1.8 eV. It is already over 1 at 0.3 eV, the lowest energy that is looked at, so no onset is given. A clear window, in which it stays under 1 just above the plasmon, is looked for only where the plasmon lies under 5 eV.", "At 633 nm, depending on the polarisation, it reflects 64% across c and 71% along c, a contrast of 7 points.", "The absorption of a small sphere of it in water has no strong, clear peak between 0.5 and 5 eV, but rises to 161 μm² per μm³ by 5 eV. The sphere's plasmon needs ε₁ near −3.5 and a small ε₂.", "From 1.35 eV to 1.87 eV, ε₁ is negative for one polarisation and positive for another, and that is the widest of several such stretches. But to count as hyperbolic it has to be larger in size than ε₂ in both, and no such range is 0.05 eV wide. Within that stretch it comes nearest at 1.76 eV, where ε is 4.3 + 29i across c and −6.1 + 39i along c."]}, "run_times": {"this_property": ["r²SCAN single point with independent-particle optics (9 atoms, 294 k-points, 147-point k-mesh for the optics, 102 bands, k·p interpolation between the k-points): 49 s on 4 vCPUs (Intel Xeon)."]}}